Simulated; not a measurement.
{"formula": "Hf3IrC", "space_group": "Cmcm", "property": "Bader charges", "method": {"name": "r²SCAN, with Bader's analysis of the density", "program": "our DFT code", "known_error": "In our tests on over 100 crystals, our DFT code's and VASP's mean charges of an element differed by 0.01 e in the median, and by about 0.3 e at most, in perchlorates, where our DFT code's match a calculation with all the electrons."}, "notes": ["Sites are numbered by element in the order of the structure's list, and are given only where an element's atoms differ by 0.05 e or more.", "A Bader charge is not an oxidation state: in a salt it's usually smaller, and in an alloy it also counts how the atoms share the space.", "Our own script averages the atoms' charges, and gives any maximum of the density on a bond between two like atoms of a non-metal or metalloid to those atoms.", "Electrons between the atoms, as in an electride, count as an atom's unless the density has a maximum there.", "The values leave out spin–orbit coupling."], "values": {"mean_charges_e": {"Hf": 1.59, "Ir": -2.52, "C": -2.24}, "charges_of_unlike_sites_e": {"Hf1": 1.44, "Hf2": 1.66}, "mean_basin_volumes_Å3": {"Hf": 14.0, "Ir": 27.7, "C": 14.1}}, "structure": {"cell": {"a": 3.282, "b": 11.584, "c": 8.823}, "sites": [["Hf", "4c", 0, 0.0579, 0.25], ["Hf", "8f", 0, 0.3698, 0.0591], ["Ir", "4c", 0, 0.7447, 0.25], ["C", "4a", 0, 0, 0]], "relaxed_in": "r²SCAN", "starting_structure": "a calculated one from the Open Quantum Materials Database"}, "ground_state": {"method": "r²SCAN", "program": "our DFT code", "energy_above_hull_meV_per_atom": 37, "magnetic_order": "none"}, "run_times": {"this_property": ["Our DFT code, r²SCAN single point with Bader charges (10 atoms, 600 k-points): 83 s on 4 vCPUs (Intel Xeon)."]}}